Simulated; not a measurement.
{"formula": "Cs3CeSc2S6", "space_group": "C2/m", "property": "electric field gradients and quadrupole couplings", "method": {"name": "r²SCAN+rVV10", "program": "dft", "known_error": "In our tests on 74 crystals, none a known magnet or with a U, 83 quadrupole couplings lay typically 10% from the measured ones, but small ones can be far off, and in four salts with nearly degenerate d orbitals Fe's Mössbauer splittings were mostly 1.6 to 3 times too large."}, "notes": ["The gradients are for atoms at rest. Vzz is the tensor's principal value of largest size. A coupling is the size of eQVzz/h, for the isotope's tabulated quadrupole moment Q (Stone, IAEA, INDC(NDS)-0833, 2021). A site's number counts its element's sites in the structure's order.", "Spin–orbit coupling is left out, which can move the gradients at and beside Ce. In our tests it moved some heavy elements' by next to nothing, and Bi's in Bi₂Se₃ by over half.", "The gradients are those of the magnetic state, whose order, uneven filling of the orbitals or slight distortion can give a site a gradient or an asymmetry that the structure's symmetry forbids. Where it makes a site's atoms differ, the largest is given. An NQR line leaves out the hyperfine field of that order, which would split it.", "The remaining notes are on the crystal's structure and ground state.", "r²SCAN leaves the 4f electron of trivalent Ce at the Fermi level, which can make an insulator a metal. A partly filled 4f shell has several states in r²SCAN, and a calculation can end in one that is up to 0.1 eV per atom above the lowest.", "Beside the open 4f shell of trivalent Ce, Eu or Yb, the gap in r²SCAN+rVV10 usually opens at the 4f levels, and was 4 to 8 times too narrow in our tests on five oxides.", "r²SCAN+rVV10 can choose the wrong magnetic order, or give one to a crystal that really has none."], "caution": "The crystal's structure or ground state is in some doubt; see the notes after the results.", "values": {"sites": {"Cs1": {"Vzz_1e21_V_per_m2": -19.9, "asymmetry": 0.05, "isotope": "133Cs", "quadrupole_coupling_size_MHz": 1.65, "highest_NQR_line_MHz": 0.353}, "Cs2": {"Vzz_1e21_V_per_m2": -19.4, "asymmetry": 0.01, "isotope": "133Cs", "quadrupole_coupling_size_MHz": 1.61, "highest_NQR_line_MHz": 0.344}, "Ce": {"Vzz_1e21_V_per_m2": null}, "Sc": {"Vzz_1e21_V_per_m2": 0.68, "asymmetry": 0.13, "Vzz_axis": "at 59° to its shortest bond (to S)", "isotope": "45Sc", "quadrupole_coupling_size_MHz": 3.62, "highest_NQR_line_MHz": 0.773}, "S1": {"Vzz_1e21_V_per_m2": -1.87, "asymmetry": 0.63, "isotope": "33S", "quadrupole_coupling_size_MHz": 3.14, "highest_NQR_line_MHz": 1.67}, "S2": {"Vzz_1e21_V_per_m2": -1.89, "asymmetry": 0.53, "isotope": "33S", "quadrupole_coupling_size_MHz": 3.16, "highest_NQR_line_MHz": 1.66}}}, "structure": {"cell": {"a": 6.912, "b": 11.968, "c": 8.296, "beta": 106.15}, "sites": [["Cs", "2a", 0, 0, 0], ["Cs", "4g", 0, 0.337, 0], ["Ce", "2d", 0, 0.5, 0.5], ["Sc", "4h", 0, 0.1668, 0.5], ["S", "4i", 0.2034, 0, 0.6771], ["S", "8j", 0.2376, 0.3221, 0.6788]], "relaxed_in": "r²SCAN+rVV10", "starting_structure": "a calculated one from the Alexandria database"}, "ground_state": {"method": "r²SCAN+rVV10", "program": "dft", "energy_above_hull_meV_per_atom": 22, "magnetic_order": "ferromagnetic", "kind_of_order_is_decided_in_this_method": false}, "notes_on_the_results": {"notes": ["In 10²¹ V/m², Vzz comes out as +7.3 (asymmetry 0.07) at Ce. That isn't given as a value, since the f shell may be partly filled, and this calculation can't be relied on for which of its orbitals are filled.", "The remaining notes are on the crystal's structure and ground state.", "The magnetic order is undecided, since the lowest states are too close to rank with confidence."]}, "run_times": {"this_property": ["r²SCAN+rVV10 single point with electric field gradients (12 atoms, 144 k-points, spin-polarised): 71 s on 16 vCPUs (Intel Xeon)."]}}